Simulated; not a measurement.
{"material": "amorphous SiO₂/largely crystalline HfO₂ with an oxide layer of 75% Mg and 25% Ba", "family": "dipole layers between amorphous silica and largely crystalline hafnia", "design": {"dopant": "Mg", "codopant": "Ba", "share": 25}, "added_cations_1e14_per_cm2": {"Ba": 1.81, "Mg": 5.44}, "method": "Learned potentials made this structure. NEP89 quenched the two films, and PET-MAD relaxed them, and then, with every mass set to 25 u, melted the middle of the stack at 5000 K, held it at 3200 K for 4.5 ps, cooled it to 1400 K in 9 ps and then to 100 K, and relaxed it. r²SCAN at 500 eV (PAW, Γ point, dipole correction) then relaxed it for up to 12 steps, towards 0.12 eV/Å. Atoms tagged 0 stayed where the potentials put them, and those tagged 2 moved as one body. The undoped stacks' and crystalline oxides' values were calculated beforehand in the DFT code, with the same PAW files. A threshold shift is the vacuum step of a blank, which is the same stack with a layer of HfO₂, less this stack's.", "check_against_measurements": "This method missed its check: for six elements, differences between mean shifts were 0.32 V off, where 0.25 was allowed and predicting no change gives 0.44. That supports a large change's direction, and not its size. The other quantities are unchecked. No measured shift was compared for Ba.", "limits": "There is no silicon channel, gate metal or fixed charge, and the layer was put at the interface by hand. The potentials have no explicit long-range electrostatics. PET-MAD's energies favour large dipoles more than r²SCAN's do, so it probably exaggerates differences between layers. The slab's free faces can set its gap. The melt's height is fixed by an assumed volume for each oxide, which the added thickness mostly repeats.", "note": "This is one small glass. Its step scatters from glass to glass by 0.6 to 1.2 V, depending on the layer, so only the mean of many is a prediction. A state's shares are as the DFT code divides it among the atoms, and another division would give other shares.", "zero_of_the_shifts": "The blank only adds HfO₂ to HfO₂, which should shift nothing, yet its vacuum step lies 0.26 ± 0.05 V from that of the stack with no layer, for an unknown cause. So the zero of these shifts is unsure by about that much, and those from the blank were mostly more negative than the measured ones.", "threshold_shift_of_all_cells_V": {"mean": -0.705, "standard_error": 0.079, "cells": 128, "mean_from_the_stack_with_no_layer": -0.441}, "r2SCAN": {"vacuum_step_hafnia_less_silica_eV": -1.181, "slab_gap_eV": 4.361, "highest_filled_state_shares": {"O": 0.94, "Si": 0.0, "Hf": 0.04, "Ba": 0.0, "Mg": 0.01}, "lowest_empty_state_shares": {"O": 0.61, "Si": 0.07, "Hf": 0.13, "Ba": 0.03, "Mg": 0.16}, "threshold_shift_V": -0.108, "largest_force_left_eV_per_angstrom": 0.088, "dopants": {"Ba": {"effective_coordination_number": 6.03, "oxygen_bond_angstrom": 2.736, "share_of_its_oxygens_on_Si": 0.54, "share_of_its_oxygens_on_Hf": 0.62}, "Mg": {"effective_coordination_number": 3.67, "oxygen_bond_angstrom": 1.991, "share_of_its_oxygens_on_Si": 0.61, "share_of_its_oxygens_on_Hf": 0.39}}, "Si_O_Si_bridges": 42, "oxygens_on_one_Si": 12, "O_O_bonds": 0}, "structure_from_the_learned_potentials": {"cell_angstrom": [10.5, 10.5, 28.0], "elements": "O O O Si O Si Si Si Si O O O Si O O Si O O Si O Si O O Si O Si O Si O Si O O O O O Si O O Si O Si O O O O O O Si O O O O O O O Si O Si Si Si Si O Si O O O O O Si O O O O Hf O Hf Hf O O O O O O O O O Hf Hf O O O Hf O Hf O O O O Hf O Hf O O O Hf O Hf Hf O O O O Hf Hf Hf O Hf Hf O Hf O O O Hf Hf Hf O O O Hf O Hf O O O O O O O O Hf O O O O O Ba O Mg Mg O Mg Mg Ba Mg O O O O Mg", "tags": "1010011110010111110000110000100011111101010100100001000111101011010101002212212212222111212111222221221121112122122111121111221212211121211112221111111111111111", "positions_angstrom": [[4.363, 5.026, 12.282], [8.64, 5.703, 7.318], [2.127, 9.772, 8.95], [5.654, 4.928, 6.509], [6.681, 10.021, 8.618], [5.327, 0.378, 8.414], [2.668, 4.796, 12.125], [5.433, 6.246, 12.562], [1.446, 4.701, 9.068], [6.353, 4.644, 7.955], [8.553, 8.902, 7.2], [2.172, 0.734, 12.842], [1.719, 0.686, 8.299], [0.025, 10.439, 11.607], [9.052, 6.294, 13.807], [3.671, 8.651, 11.697], [4.422, 9.626, 7.807], [4.441, 9.926, 12.219], [2.967, 1.622, 5.73], [2.766, 3.223, 5.419], [8.082, 9.222, 8.698], [2.188, 3.916, 7.788], [7.73, 7.87, 9.5], [1.186, 9.99, 12.633], [8.873, 7.211, 5.171], [7.969, 4.474, 8.165], [9.904, 9.843, 5.159], [2.728, 4.519, 6.373], [9.105, 1.905, 10.465], [0.227, 0.651, 5.7], [0.451, 7.987, 6.541], [4.494, 1.259, 5.237], [9.492, 3.996, 12.008], [9.272, 10.061, 9.404], [8.239, 4.378, 9.766], [3.34, 8.762, 8.637], [0.969, 1.331, 9.587], [9.204, 7.383, 11.539], [8.563, 2.838, 5.777], [3.88, 8.244, 10.117], [8.208, 5.837, 5.748], [4.849, 0.896, 9.822], [2.876, 1.287, 7.324], [4.258, 1.944, 14.193], [8.455, 3.114, 7.391], [5.592, 3.574, 5.643], [2.357, 3.346, 12.874], [9.53, 8.482, 5.987], [0.432, 0.506, 7.316], [6.58, 5.996, 5.7], [1.726, 0.815, 5.038], [2.327, 4.875, 10.487], [4.114, 5.325, 6.634], [0.811, 6.047, 8.327], [7.326, 1.817, 5.362], [7.752, 6.397, 14.778], [7.162, 9.247, 11.742], [2.691, 1.953, 13.789], [7.74, 7.917, 11.122], [1.43, 6.865, 7.075], [10.117, 0.658, 10.228], [1.761, 5.754, 5.924], [9.441, 3.487, 10.499], [0.194, 3.831, 9.554], [8.563, 4.352, 5.092], [4.366, 7.475, 12.693], [5.712, 1.647, 7.476], [6.709, 6.54, 11.538], [5.797, 2.002, 5.905], [2.056, 8.724, 12.009], [2.737, 7.598, 7.705], [9.898, 2.016, 5.396], [8.187, 3.071, 21.148], [9.661, 10.07, 22.533], [1.485, 3.174, 17.364], [9.663, 3.07, 22.533], [1.824, 8.32, 21.43], [6.811, 8.484, 19.269], [0.457, 4.818, 22.901], [2.937, 6.57, 21.145], [9.07, 1.326, 15.441], [5.658, 6.572, 20.951], [8.516, 1.321, 22.962], [3.265, 4.82, 22.959], [8.185, 6.573, 21.149], [4.02, 2.949, 17.167], [5.398, 2.968, 18.835], [7.883, 4.648, 17.648], [0.456, 8.32, 22.904], [7.978, 5.08, 15.685], [5.657, 10.07, 20.952], [5.39, 10.175, 18.813], [4.319, 4.766, 18.954], [2.9, 8.357, 17.359], [0.41, 3.069, 20.945], [5.705, 1.319, 22.908], [2.939, 3.07, 21.145], [8.516, 8.322, 22.962], [4.411, 3.069, 22.535], [3.329, 4.865, 15.463], [7.074, 1.321, 21.437], [3.264, 1.321, 22.958], [6.678, 2.981, 17.186], [0.439, 9.297, 13.898], [7.076, 4.821, 21.435], [6.708, 10.152, 17.172], [5.374, 6.606, 18.867], [0.128, 9.994, 18.757], [0.408, 10.069, 20.946], [6.778, 4.652, 19.342], [0.408, 6.57, 20.946], [8.517, 4.822, 22.961], [7.867, 8.449, 17.487], [7.072, 8.321, 21.438], [1.826, 4.818, 21.43], [1.526, 1.295, 19.227], [2.889, 4.858, 17.466], [2.703, 1.363, 17.543], [1.377, 10.141, 17.147], [4.408, 10.069, 22.536], [6.972, 6.544, 17.633], [9.551, 1.267, 18.843], [1.576, 4.839, 19.308], [0.388, 6.576, 18.867], [1.825, 1.32, 21.429], [9.661, 6.57, 22.533], [1.558, 8.373, 19.222], [5.706, 4.819, 22.906], [9.287, 9.93, 17.12], [4.409, 6.568, 22.536], [5.66, 3.069, 20.951], [8.23, 1.321, 17.232], [7.655, 7.848, 15.492], [9.523, 8.07, 18.668], [3.263, 8.32, 22.957], [4.313, 8.421, 18.951], [0.456, 1.321, 22.901], [6.766, 1.322, 19.27], [1.496, 6.533, 17.195], [3.963, 10.221, 17.158], [0.143, 3.118, 18.816], [2.936, 10.07, 21.146], [8.185, 10.071, 21.149], [5.704, 8.32, 22.911], [3.166, 8.257, 15.399], [9.549, 5.059, 18.775], [10.248, 3.543, 14.769], [4.165, 1.332, 19.078], [0.077, 7.404, 12.996], [0.091, 10.495, 15.515], [6.276, 6.056, 13.964], [2.967, 6.545, 14.562], [4.611, 3.419, 15.381], [5.172, 9.767, 14.752], [8.514, 5.607, 12.024], [4.04, 6.616, 17.351], [1.788, 1.723, 15.142], [1.842, 5.948, 12.971], [9.251, 3.159, 17.294], [5.866, 10.499, 11.112]]}, "structure_after_r2SCAN": {"cell_angstrom": [10.5, 10.5, 28.0], "elements": "O O O Si O Si Si Si Si O O O Si O O Si O O Si O Si O O Si O Si O Si O Si O O O O O Si O O Si O Si O O O O O O Si O O O O O O O Si O Si Si Si Si O Si O O O O O Si O O O O Hf O Hf Hf O O O O O O O O O Hf Hf O O O Hf O Hf O O O O Hf O Hf O O O Hf O Hf Hf O O O O Hf Hf Hf O Hf Hf O Hf O O O Hf Hf Hf O O O Hf O Hf O O O O O O O O Hf O O O O O Ba O Mg Mg O Mg Mg Ba Mg O O O O Mg", "tags": "1010011110010111110000110000100011111101010100100001000111101011010101002212212212222111212111222221221121112122122111121111221212211121211112221111111111111111", "positions_angstrom": [[4.225, 5.01, 12.22], [8.64, 5.703, 7.318], [2.138, 9.775, 8.933], [5.654, 4.928, 6.509], [6.681, 10.021, 8.618], [5.323, 0.369, 8.39], [2.544, 4.758, 12.058], [5.29, 6.236, 12.455], [1.412, 4.683, 9.032], [6.353, 4.644, 7.955], [8.553, 8.902, 7.2], [2.099, 0.628, 13.001], [1.719, 0.686, 8.299], [-0.036, 10.557, 11.643], [8.866, 6.255, 13.632], [3.563, 8.65, 11.62], [4.432, 9.619, 7.765], [4.341, 9.928, 12.109], [2.967, 1.622, 5.73], [2.766, 3.223, 5.419], [8.082, 9.222, 8.698], [2.188, 3.916, 7.788], [7.644, 7.843, 9.406], [1.074, 9.948, 12.644], [8.873, 7.211, 5.171], [7.969, 4.474, 8.165], [9.904, 9.843, 5.159], [2.728, 4.519, 6.373], [9.05, 1.895, 10.365], [0.227, 0.651, 5.7], [0.451, 7.987, 6.541], [4.494, 1.259, 5.237], [9.488, 3.961, 11.952], [9.289, 10.005, 9.427], [8.219, 4.392, 9.771], [3.346, 8.769, 8.603], [0.963, 1.319, 9.588], [9.102, 7.287, 11.386], [8.563, 2.838, 5.777], [3.85, 8.213, 10.069], [8.208, 5.837, 5.748], [4.808, 0.882, 9.782], [2.876, 1.287, 7.324], [4.111, 2.003, 14.176], [8.455, 3.114, 7.391], [5.592, 3.574, 5.643], [2.212, 3.293, 12.751], [9.53, 8.482, 5.987], [0.432, 0.506, 7.316], [6.58, 5.996, 5.7], [1.726, 0.815, 5.038], [2.269, 4.838, 10.427], [4.114, 5.325, 6.634], [0.811, 6.047, 8.327], [7.326, 1.817, 5.362], [7.59, 6.433, 14.607], [7.098, 9.184, 11.668], [2.55, 2.002, 13.772], [7.636, 7.85, 11.027], [1.43, 6.865, 7.075], [10.093, 0.662, 10.209], [1.761, 5.754, 5.924], [9.433, 3.458, 10.445], [0.145, 3.802, 9.457], [8.563, 4.352, 5.092], [4.218, 7.462, 12.614], [5.712, 1.647, 7.476], [6.564, 6.503, 11.42], [5.797, 2.002, 5.905], [1.951, 8.737, 11.929], [2.737, 7.598, 7.705], [9.898, 2.016, 5.396], [7.646, 3.126, 20.911], [9.12, 10.125, 22.296], [0.856, 3.29, 17.096], [9.122, 3.125, 22.296], [1.282, 8.375, 21.193], [6.268, 8.482, 19.056], [-0.084, 4.873, 22.663], [2.396, 6.625, 20.908], [8.62, 1.279, 15.274], [5.117, 6.627, 20.714], [7.975, 1.376, 22.724], [2.723, 4.875, 22.722], [7.644, 6.628, 20.912], [3.422, 3.006, 17.046], [4.823, 3.032, 18.625], [7.346, 4.698, 17.435], [-0.085, 8.376, 22.666], [7.818, 5.162, 15.565], [5.116, 10.125, 20.715], [4.84, 10.234, 18.58], [3.772, 4.836, 18.749], [2.383, 8.422, 17.102], [-0.131, 3.124, 20.708], [5.164, 1.375, 22.671], [2.398, 3.125, 20.908], [7.975, 8.377, 22.725], [3.87, 3.124, 22.298], [3.09, 4.881, 15.301], [6.533, 1.376, 21.2], [2.722, 1.376, 22.721], [5.996, 3.191, 16.842], [0.2, 9.187, 13.783], [6.534, 4.876, 21.198], [6.203, 10.139, 16.962], [4.836, 6.661, 18.636], [-0.359, 10.011, 18.547], [-0.134, 10.124, 20.709], [6.235, 4.737, 19.119], [-0.133, 6.626, 20.709], [7.976, 4.878, 22.723], [7.366, 8.427, 17.316], [6.531, 8.377, 21.201], [1.285, 4.874, 21.193], [0.992, 1.349, 18.949], [2.384, 4.904, 17.224], [2.153, 1.416, 17.235], [0.832, 10.122, 16.878], [3.866, 10.125, 22.299], [6.377, 6.581, 17.318], [9.032, 1.252, 18.662], [1.054, 4.884, 19.081], [-0.111, 6.593, 18.624], [1.284, 1.376, 21.192], [9.12, 6.626, 22.296], [1.039, 8.403, 18.994], [5.164, 4.874, 22.668], [8.753, 9.933, 16.972], [3.867, 6.624, 22.298], [5.119, 3.124, 20.714], [7.726, 1.268, 17.074], [7.514, 7.882, 15.314], [9.002, 8.071, 18.472], [2.722, 8.375, 22.72], [3.774, 8.495, 18.703], [-0.085, 1.376, 22.664], [6.258, 1.417, 18.96], [0.959, 6.572, 16.926], [3.437, 10.3, 16.926], [-0.409, 3.154, 18.594], [2.394, 10.126, 20.908], [7.644, 10.126, 20.912], [5.163, 8.375, 22.673], [2.797, 8.296, 15.176], [9.029, 5.094, 18.528], [9.9, 3.48, 14.704], [3.647, 1.365, 18.872], [-0.059, 7.303, 12.861], [-0.588, 10.24, 15.324], [6.114, 6.073, 13.855], [2.813, 6.558, 14.388], [4.46, 3.451, 15.433], [4.779, 9.877, 14.639], [8.391, 5.514, 11.841], [3.483, 6.675, 17.156], [1.644, 1.87, 15.122], [1.69, 5.926, 12.834], [8.606, 3.119, 17.17], [5.824, 10.461, 11.061]]}, "run_times": ["melt and quench of 2 cells with the learned potential PET-MAD, 64 runs (160 atoms): 1,922 to 4,741 s each on 4 vCPUs (AMD EPYC, Intel Xeon).", "r²SCAN relaxation, 128 runs (160 atoms): 96 to 1,049 s each on 16 vCPUs (AMD EPYC, Intel Xeon).", "HSE06 single point, 4 runs (160 atoms): 416 to 700 s each on 16 vCPUs (AMD EPYC, Intel Xeon)."]}